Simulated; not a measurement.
{"formula": "Sr2Zr7O16", "space_group": "R-3", "property": "barrier to an ion's migration", "of": {"ion": "Sr", "charge": 2, "mechanism": "vacancy", "path": "the easiest"}, "method": {"name": "HSE06 in a supercell, on paths from nudged elastic bands in the learned potential PET-MAD", "program": "The DFT code, with UPET 0.3.1 and ASE 3.30 for the paths", "known_error": "In our tests on 21 barriers of charged defects in insulators, nearly all of them vacancies, HSE06 missed the measured one by 0.16 eV on average and was too low in 17, where r²SCAN missed by 0.13 eV."}, "notes": ["The barrier is the least energy, above the lowest form of one isolated vacancy, at which the hops that were found join into an endless path. The energy to make the vacancy, its binding to other defects, and zero-point motion are left out.", "The supercell has 100 atoms and repeats every 11.6 Å, with the crystal's lattice held. The vacancy is made by removing Sr²⁺, against a uniform background charge, so no polaron goes with it. The lattice is r²SCAN's, and HSE06's own could give another barrier. The potential has no notion of charge, so its own energies may be those of another charge.", "The potential's own figures and the size corrections come from structures that the learned potential PET-MAD relaxed and DFT didn't. The potential was trained on r²SCAN, and has no notion of charge.", "Each energy has its own size correction, for the strain between the defect and its periodic copies, which the potential finds in a cell of 200 atoms. By a sum over point charges, the charge's interaction with its copies makes the barrier too high by about 0.6 eV divided by the static permittivity, which wasn't calculated.", "HSE06 samples the supercell's whole zone with one special k-point.", "The search follows a limited number of forms and hops, and can miss a lower path.", "Fixed settings of the search for hops, unless a run says otherwise: BFGS relaxes the defect's forms to 0.015 eV/Å or for 150 steps, whichever comes first. Each hop is first relaxed halfway along, in up to 5 of the roomiest ways past the atoms in between. Only hops that may bear on a barrier, and a few more, get a band, by one of those ways. Another way gets one only if its middle lies below that band's top, so a lower way can be missed. A band starts with 5 to 9 images between its ends, and has springs of 1 eV/Å² and the improved tangent. FIRE moves it to 0.3 eV/Å or for 25 steps, and then, with its top image climbing and looser limits for the others, to 0.04 eV/Å or for 80 steps. A band that passes a resting place is split there. A top image that hasn't settled is then moved on its own, by BFGS. A hop is given up if its ends relax to other places, if over 0.12 eV/Å is left on its top image, or if an atom jumps over 2.2 Å between images. In a larger cell BFGS relaxes each form and saddle to 0.01 eV/Å or for 110 steps, with a saddle kept from moving along its unstable mode, or along its band if none is found. It counts as lost there if its fastest atom's distance to one of its 4 nearest neighbours changes by over 0.3 Å. Any band still running 120 minutes into the search is stopped, and so is any relaxation at 180 minutes.", "Fixed settings of the denser bands in PET-MAD: up to 12 hops that still have no saddle, and may decide the easiest path or the barrier that was asked for, get such bands from two starts, and keep the lower. Those have 7 to 35 images between their ends, whatever number the run has set, and springs of 5 eV/Å². FIRE moves them whole for up to 250 steps, and only then do their top images climb, by BFGS. They are given up 220 minutes into the search, and in this potential the search's other two limits on time are 180 minutes longer than usual.", "Fixed settings of DFT's correction of a hop: it takes up to 10 quasi-Newton steps, which start from the potential's force constants and move no atom over 0.2 Å. They end once the next is predicted to change the energy by under 0.02 eV, or 0.06 after the last that is allowed, and that change is added. A saddle whose first forces reach 0.15 eV/Å (rms) is also tested by a step off it, if any step is left. HSE06 takes its own such steps after the semilocal functional's, from that one's geometry and force constants wherever it has settled the cell.", "The remaining notes are on the crystal's structure and ground state.", "The gap in r²SCAN is typically 20 to 30% too narrow, by our tests."], "values": {"barrier_eV": 1.42, "path_crosses_the_crystal": "in the ab plane", "hops_calculated_in_DFT": [{"between": "two Sr sites", "length_Å": 3.71, "direction": "along ⟨1 −1 0⟩", "saddle_above_the_lowest_form_eV": 1.42}], "neighbours_of_the_moving_ion": {"at_the_limiting_saddle": "2 O at 2.33 Å, 8 more O at 2.81 to 3.25 Å and 4 Zr at 3.28 to 3.38 Å", "nearest_other_atom_there": "O at 3.87 Å", "nearest_O_there_had_they_not_moved": "1.83 Å", "nearest_O_when_it_is_on_its_lattice_site": "8 at 2.54 to 2.62 Å"}, "size_correction_in_the_barrier_eV": -0.02, "by_the_learned_potential_alone": {"barrier_eV": 1.42, "energies_along_the_limiting_hop_without_size_correction_eV": [0.01, 0.26, 0.75, 1.23, 1.44, 1.2, 0.73, 0.24, 0.0], "limiting_hop_bows_by_Å": 0.0}}, "structure": {"cell": {"a": 6.417, "c": 26.833}, "sites": [["Sr", "6c", 0, 0, 0.3335], ["Zr", "3a", 0, 0, 0], ["Zr", "18f", 0.0015, 0.3715, 0.885], ["O", "6c", 0, 0, 0.2367], ["O", "6c", 0, 0, 0.4283], ["O", "18f", 0.0057, 0.2802, 0.9577], ["O", "18f", 0.0135, 0.2898, 0.1367]], "relaxed_in": "r²SCAN", "starting_structure": "a calculated one from the Materials Project"}, "ground_state": {"method": "r²SCAN", "program": "dft", "energy_above_hull_meV_per_atom": 0, "magnetic_order": "none"}, "notes_on_the_results": {"notes": ["For comparison, r²SCAN by the DFT code puts the limiting saddle 1.44 eV above the same form of the vacancy, with the same correction for the cell's size, where HSE06 has 1.42. r²SCAN's forces were already small for the vacancy and the saddle, which it left as the potential had relaxed them.", "On the vacancy as the potential had relaxed it, HSE06 found forces of 0.09 eV/Å (rms), and took 1 step, which moved atoms by up to 0.05 Å. On the saddle as the potential had relaxed it, HSE06 found forces of 0.10 eV/Å (rms), and took 1 step, which moved atoms by up to 0.05 Å.", "In the supercell the potential has 1.44 eV for the saddle that limits its own easiest path, and on the same structures, with no atom moved, a second potential, PET-OMat, has 1.25 eV."]}, "run_times": {"this_property": ["HSE06 single point, 5 runs: from 9 s (25 atoms, 16 k-points) to 2.6 min (99 atoms, 1 k-point, charged cell) on 16 vCPUs, summing to 6.2 min.", "r²SCAN single point, 3 runs: from 5 s (25 atoms, 16 k-points) to 34 s (99 atoms, 1 k-point, charged cell) on 4 vCPUs, summing to 73 s.", "The learned potential PET-MAD, relaxations and nudged elastic bands for a vacancy's hops, then single points of the smaller cell in PET-OMat (99 atoms, at least 1 path, minima and saddles relaxed again with 199 atoms): 4.7 min on 16 vCPUs (AMD EPYC).", "The learned potential PET-MAD, finite-difference Hessian to precondition DFT's steps, 2 runs (99 atoms): 94 s each on 4 vCPUs (Intel Xeon).", "Together these used 3.2 vCPU-hours."]}}